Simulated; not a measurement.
{"material": "amorphous Si₅₅Y₃₆Ca₉ oxynitride with 53% N", "nominal_atomic_percent": {"Ca": 3.8, "N": 30.61, "O": 27.15, "Si": 23.23, "Y": 15.21}, "how_its_cells_were_made": "The learned potential PET-MAD-S 1.6 cooled 6 melts of about 103 atoms (starting temperature 3900 to 4400 K) at 85 to 96 K/ps, with its pressure corrected to DFT's, to 45% of their starting temperature, and then to 300 K in a few ps. VASP, in r²SCAN+rVV10 without spin, then relaxed each glass's atoms and volume at 0 K. Springs kept the hot anions from pairing. So fast a quench leaves more disorder than a real glass has, and the composition may really crystallise or unmix.", "cells": 6, "density": {"method": "The volume that VASP's r²SCAN+rVV10 gave after the learned potential's quench.", "known_error": "It was 4% from the measured density (root mean square) in 45 oxide glasses and dense films.", "g_per_cm3": 3.84}, "thermal_conductivity": {"method": "Calculated by the harmonic theory of Allen and Feldman, in r²SCAN+rVV10 without spin, by our plane-wave PAW DFT code. That relaxed each cell's atoms again at its volume, to 0.003 eV/Å, and found its force constants by perturbation theory, at 500 eV and Γ. They were interpolated to 4×4×4 wavevectors, with the long-ranged forces of the Born charges. A mode's diffusivity sums its couplings to the others by the heat flux, and we gave that sum's delta function a Gaussian's standard deviation of 1.3 to 1.4 meV, which is four spacings of the lower half of the modes. The modes have Bose–Einstein statistics, and the structure is frozen at every temperature. Anharmonicity, the long free paths of sound waves, any electrons' heat and a film's interfaces are left out.", "known_error": "It usually reads low, and it failed its check on films. For about 55 bulk oxide glasses at room temperature, it gave a median 0.8 of the measured value, and 0.65 to 1.1 for eight in ten. About a quarter of those were measured as diffusivities, which we multiplied by our own heat capacities. For 19 oxide and nitride films the median was 0.8 too, but that range was 0.5 to 1.6, and it predicted the changes between one laboratory's films no better than assuming none. In–Zn and In–Ga–Zn oxides read 0.45 to 0.75, and no oxide of Hf or Zr could be checked. Other temperatures are nearly unchecked, and the cold values can be much lower still, as Si₃N₄'s was at 100 K.", "numerical_tests": "In tests on three to fourteen oxide cells each, other k-points, a higher cutoff or HSE06 moved the value at 300 K by under 2%. Twice the atoms moved Al₂O₃'s by 2%, and SiO₂'s by −1 ± 8%. VASP's force constants, with our own sum, agreed within 3% in two cells.", "at_300_k_w_per_m_k": 0.793, "its_standard_error_over_the_cells": 0.01, "by_cell_at_300_k_w_per_m_k": {"1": 0.775, "2": 0.773, "3": 0.799, "4": 0.822, "5": 0.825, "6": 0.767}, "thermal_diffusivity_at_300_k_mm2_per_s": 0.378, "by_temperature_w_per_m_k": {"100 K": 0.389, "150 K": 0.544, "200 K": 0.654, "250 K": 0.734, "300 K": 0.793, "400 K": 0.872, "500 K": 0.919, "600 K": 0.949}}, "minimum_thermal_conductivity": {"method": "Cahill and Pohl's formula, for comparison, with the speeds of sound from Voigt's averages of VASP's r²SCAN+rVV10 elastic constants. For those a learned potential proposed how the ions follow a strain.", "known_error": "For about 75 oxides and nitrides, the value at 300 K was a median 1.0 times the measured one, and 0.7 to 1.6 for eight in ten. Such cells' Young's moduli average about a fifth under the measured ones, so the speeds are probably a tenth low.", "longitudinal_and_transverse_speeds_km_per_s": [6.68, 3.62], "at_300_k_w_per_m_k": 1.2, "at_high_temperature_w_per_m_k": 1.4}, "thermodynamics": {"method": "Our harmonic sums over the same r²SCAN+rVV10 modes of our DFT code, at constant volume.", "known_error": "They weren't checked against measurements. They leave out anharmonicity, expansion, the glass transition and the configurational entropy.", "heat_capacity_j_per_g_k": {"100 K": 0.201, "150 K": 0.315, "200 K": 0.409, "250 K": 0.486, "300 K": 0.547, "400 K": 0.633, "500 K": 0.688, "600 K": 0.724}, "vibrational_entropy_at_300_k_j_per_k_and_mole_of_atoms": 15.8, "zero_point_energy_mev_per_atom": 88.0}, "vibrations": {"method": "Our sums over the same harmonic r²SCAN+rVV10 modes and Allen–Feldman diffusivities of our DFT code, with the cells pooled. A participation ratio is 1 where all atoms share a mode's energy equally.", "known_error": "They weren't checked against measurements. In four cells of various glasses, VASP's wavenumbers agreed within about 5 cm⁻¹ (root mean square). So small a cell describes the lowest band poorly, and overstates a localised mode's participation ratio.", "columns": ["per cent of the modes", "their mean diffusivity in mm²/s", "per cent of the conductivity at 300 K", "their mean participation ratio at Γ", "per cent of the infrared intensity at Γ, by the Born charges of every cell"], "by_wavenumber_per_cm": {"0 to 100": [5.3, 0.78, 16.5, 0.18, 0.8], "100 to 200": [15.6, 0.488, 29.1, 0.27, 4.4], "200 to 300": [14.3, 0.39, 19.9, 0.4, 7.1], "300 to 400": [13.0, 0.309, 12.8, 0.41, 7.2], "400 to 500": [11.8, 0.3, 9.8, 0.38, 10.2], "500 to 600": [9.6, 0.264, 5.9, 0.32, 9.3], "600 to 700": [5.3, 0.15, 1.5, 0.21, 5.1], "700 to 800": [6.4, 0.155, 1.5, 0.2, 13.1], "800 to 900": [7.1, 0.172, 1.4, 0.16, 18.6], "900 to 1000": [6.8, 0.193, 1.2, 0.15, 14.4], "1000 to 1100": [3.6, 0.179, 0.4, 0.08, 7.0], "1100 to 1200": [1.1, 0.083, 0.0, 0.03, 1.9], "1200 to 1300": [0.1, 0.034, 0.0, 0.02, 0.3], "1300 to 1400": [0.1, 0.02, 0.0, 0.01, 0.4]}}, "dielectric_response": {"method": "Perturbation theory in r²SCAN+rVV10 by our DFT code, on a shifted 2×2×2 mesh, with the ions' part from the harmonic modes at Γ. One soft mode can dominate that part in a cell, so these are medians over every cell.", "known_error": "These weren't themselves checked against measurements. In 356 oxide cells both constants were a median 2% above those of a method in VASP, whose static constant erred by about 25% against measured oxides. That one was 1.6 to 1.8 times too high for five of nine films with much La or Zr, and only 0.4 to 0.6 of the four highest measured constants, those of Nb₂O₅, SrTa₂O₆, LaLuO₃ and a bismuth borate.", "electronic_dielectric_constant": 3.94, "static_dielectric_constant": 13.0, "mean_born_charges_e": {"Ca": 2.46, "N": -2.52, "O": -2.18, "Si": 3.08, "Y": 3.62}}, "run_times": ["r²SCAN+rVV10 relaxation, perturbation theory with a field and Allen–Feldman sums in our DFT code, 6 runs (102 to 104 atoms): 329 to 577 s each on 16 vCPUs (AMD EPYC)."]}